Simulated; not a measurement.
{"formula": "ScRu4Ge3", "space_group": "I4/mmm", "property": "electric field gradients and quadrupole couplings", "method": {"name": "r²SCAN", "program": "dft", "known_error": "In our tests on 74 crystals, 83 quadrupole couplings of various elements lay typically 10% from the measured ones, and within 25% four times in five, though small ones can be far off."}, "notes": ["The gradients are for atoms at rest. Vzz is the tensor's principal value of largest size. A coupling is the size of eQVzz/h, for the isotope's tabulated quadrupole moment Q (Stone, IAEA, INDC(NDS)-0833, 2021). A site's number counts its element's sites in the structure's order."], "caution": "Some of these results are doubtful; see the notes after them.", "structure": {"cell": {"a": 4.291, "c": 12.203}, "sites": [["Sc", "2a", 0, 0, 0], ["Ru", "8g", 0, 0.5, 0.1326], ["Ge", "2b", 0, 0, 0.5], ["Ge", "4e", 0, 0, 0.2472]], "relaxed_in": "r²SCAN", "starting_structure": "a guess, made by putting other elements into another crystal's structure, and relaxing or resizing it with learned potentials"}, "values": {"sites": {"Sc": {"Vzz_1e21_V_per_m2": -0.32, "asymmetry": 0.0, "Vzz_axis": "along c", "isotope": "45Sc", "quadrupole_coupling_size_MHz": 1.69, "highest_NQR_line_MHz": 0.362}, "Ru": {"Vzz_1e21_V_per_m2": -1.33, "asymmetry": 0.48, "isotope": "101Ru", "quadrupole_coupling_size_MHz": 14.8, "highest_NQR_line_MHz": 4.26}, "Ge1": {"Vzz_1e21_V_per_m2": 6.63, "asymmetry": 0.0, "isotope": "73Ge", "quadrupole_coupling_size_MHz": 31.4, "highest_NQR_line_MHz": 5.24}, "Ge2": {"Vzz_1e21_V_per_m2": -3.21, "asymmetry": 0.0, "isotope": "73Ge", "quadrupole_coupling_size_MHz": 15.2, "highest_NQR_line_MHz": 2.53}}}, "ground_state": {"method": "r²SCAN", "program": "dft", "energy_above_hull_meV_per_atom": 0, "magnetic_order": "none"}, "notes_on_the_results": {"notes": ["At Ru, Ge1 and Ge2, a coarser mesh of k-points may change the gradient by up to a quarter, or by 0.04 × 10²¹ V/m² where it is small."]}, "run_times": {"this_property": ["r²SCAN single point with electric field gradients (8 atoms, 4,000 k-points): 14 s on 16 vCPUs (AMD EPYC).", "r²SCAN single point with electric field gradients (8 atoms, 1,728 k-points): 22 s on 4 vCPUs (AMD EPYC).", "Together these used 5.2 vCPU-minutes."]}}